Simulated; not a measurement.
{"series": "RuCl2* + H* → RuCl* + HCl*, on the clean faces of conductors", "what_changes": "the face", "about": "These values are gathered from the members' own records, and the series may have further members that aren't given here. A pair of members is compared in the methods that have both. The methods disagree on it if two put it in opposite orders, each by more than any stated margin, and it's otherwise too close to tell if one is within that margin. Signs are counted likewise. A percentage is null where the mean size is within the margin. Agreement between methods doesn't show that they're right.", "quantities": [{"quantity": "the reaction's energy, in eV", "methods_and_checks": ["Plane-wave PAW DFT. rev-vdW-DF2 made the structures and vibrations, from starts that learned potentials proposed, and r²SCAN+rVV10, optB88-vdW and RPBE are single points on those structures. optB88-vdW is close kin to rev-vdW-DF2, so their agreement shows little, and RPBE has no dispersion, so it binds large fragments too weakly. A star marks what is adsorbed. Each fragment is alone in its cell on a clean face, where a film that grows is crowded and rough. Energies are electronic, with no zero-point energy unless they say so. Against 9 binding energies of H, O and small molecules on Ru, Rh and Ir, derived from measurements, the mean absolute error was 0.33 eV (29% of the mean size) in rev-vdW-DF2, 0.49 (43%) in r²SCAN+rVV10, 0.33 (29%) in optB88-vdW and 0.29 (25%) in RPBE. In rev-vdW-DF2, all of them were too strong. RPBE's error is mostly that of NH₃ and two alkanes, which it binds too weakly or not at all. In rev-vdW-DF2, 7 differences between them of over 0.2 eV (0.61 on average) were 25% off, and 100% had the right sign. So rev-vdW-DF2 missed our pass mark (0.2 eV and 25%, with differences under 50% off and 85% right in sign). Trends between faces are barely tested. No measured case had a halogen, a precursor or a large ligand, or was on Mo or a compound. In all 26 whole reactions that were checked against tabulated enthalpies (of metal halides, carbonyls and RuO₄), all four methods put the way from the gaseous precursor to the film too far uphill, by a mean 1.6 to 1.9 eV a molecule (47% to 57% of the mean size). Their spread doesn't show this error, and how it's shared among the steps is unknown."], "members": [{"member": "CsCl-type RuSi(110)", "rev-vdW-DF2": 1.3, "r²SCAN+rVV10": 1.4, "optB88-vdW": 1.27, "RPBE": 0.97}, {"member": "Ru(0001)", "rev-vdW-DF2": 1.69, "r²SCAN+rVV10": 1.89, "optB88-vdW": 1.63, "RPBE": 1.3}, {"member": "RuAl(100)", "rev-vdW-DF2": 1.29, "r²SCAN+rVV10": 1.38, "optB88-vdW": 1.37, "RPBE": 1.02}, {"member": "RuAl(110)", "rev-vdW-DF2": 1.39, "r²SCAN+rVV10": 1.62, "optB88-vdW": 1.36, "RPBE": 1.11}], "agreement": {"margin": 0.05, "all methods but RPBE": {"on_each_member's_sign": {"agree": 4, "disagree": 0}, "on_each_pair's_order": {"agree": 4, "disagree": 0, "too_close_to_tell": 2}}, "all methods": {"on_each_member's_sign": {"agree": 4, "disagree": 0}, "on_each_pair's_order": {"agree": 4, "disagree": 0, "too_close_to_tell": 2}}, "r²SCAN+rVV10 against rev-vdW-DF2": {"on_each_member's_sign": {"agree": 4, "disagree": 0}, "on_each_pair's_order": {"agree": 5, "disagree": 0, "too_close_to_tell": 1}, "mean_difference": 0.155, "mean_absolute_difference_as_percent_of_the_mean_size": 10.9, "mean_absolute_difference_in_changes_between_members_as_percent_of_their_mean_size": 40.3}, "optB88-vdW against rev-vdW-DF2": {"on_each_member's_sign": {"agree": 4, "disagree": 0}, "on_each_pair's_order": {"agree": 4, "disagree": 0, "too_close_to_tell": 2}, "mean_difference": -0.01, "mean_absolute_difference_as_percent_of_the_mean_size": 3.5, "mean_absolute_difference_in_changes_between_members_as_percent_of_their_mean_size": 32.6}, "RPBE against rev-vdW-DF2": {"on_each_member's_sign": {"agree": 4, "disagree": 0}, "on_each_pair's_order": {"agree": 5, "disagree": 0, "too_close_to_tell": 1}, "mean_difference": -0.317, "mean_absolute_difference_as_percent_of_the_mean_size": 22.4, "mean_absolute_difference_in_changes_between_members_as_percent_of_their_mean_size": 31.8}}}, {"quantity": "the barrier, as the rise from the reactants to the highest of them, the top and the products, in eV", "methods_and_checks": ["Plane-wave PAW DFT. rev-vdW-DF2 made the structures and vibrations, from starts that learned potentials proposed, and r²SCAN+rVV10, optB88-vdW and RPBE are single points on those structures. optB88-vdW is close kin to rev-vdW-DF2, so their agreement shows little, and RPBE has no dispersion, so it binds large fragments too weakly. A star marks what is adsorbed. Each fragment is alone in its cell on a clean face, where a film that grows is crowded and rough. Energies are electronic, with no zero-point energy unless they say so. Against 15 barriers of small molecules on Ru, Rh, Ir and NiAl, derived from measurements (three are those of functionals that match molecular beams, one of them RPBE), the mean absolute error was 0.41 eV (46% of the mean size) in rev-vdW-DF2, 0.50 (55%) in r²SCAN+rVV10, 0.35 (39%) in optB88-vdW and 0.16 (18%) in RPBE. On average rev-vdW-DF2 put the 7 from the gas 0.56 eV (77%) too low, the 5 splittings on the surface 0.29 eV (31%) too low and the 3 recombinations 0.28 eV (22%) too high. In rev-vdW-DF2, 29 differences between them of over 0.2 eV (0.87 on average) were 58% off, and 86% had the right sign. So rev-vdW-DF2 missed our pass mark (0.2 eV and 25%, with differences under 50% off and 85% right in sign). RPBE met it. Trends between faces are barely tested. No measured case had a halogen, a precursor or a large ligand, or was on Mo or a silicide. In all 26 whole reactions that were checked against tabulated enthalpies (of metal halides, carbonyls and RuO₄), all four methods put the way from the gaseous precursor to the film too far uphill, by a mean 1.6 to 1.9 eV a molecule (47% to 57% of the mean size). Their spread doesn't show this error, and how it's shared among the steps is unknown."], "members": [{"member": "CsCl-type RuSi(110)", "rev-vdW-DF2": 1.55, "r²SCAN+rVV10": 1.57, "optB88-vdW": 1.54, "RPBE": 1.52}, {"member": "Ru(0001)", "note": "On the lowest proposed path DFT couldn't converge this step's saddle, so the barrier is only an estimate, which may be too high or too low. ", "rev-vdW-DF2": 1.82, "r²SCAN+rVV10": 2.06, "optB88-vdW": 1.73, "RPBE": 1.3}, {"member": "RuAl(100)", "note": "On the lowest proposed path DFT couldn't converge this step's saddle, so the barrier is only an estimate, which may be too high or too low. ", "rev-vdW-DF2": 1.53, "r²SCAN+rVV10": 1.6, "optB88-vdW": 1.6, "RPBE": 1.42}, {"member": "RuAl(110)", "note": "The saddle's mode hardly changes the reacting Ru–Cl or Cl–H distance, so it's mainly another motion, such as a turn, a slide or an approach to the slab. ", "r²SCAN+rVV10": 2.22, "optB88-vdW": 2.02, "RPBE": 1.88}]}]}